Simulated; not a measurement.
{"formula": "ZnMn3N2", "space_group": "P6_3/mmc", "property": "Bader charges", "method": {"name": "r²SCAN, with Bader's analysis of the density", "program": "our DFT code", "known_error": "In our tests on over 100 crystals, our DFT code's and VASP's mean charges of an element differed by 0.01 e in the median, and by about 0.3 e at most, in perchlorates, where our DFT code's match a calculation with all the electrons."}, "notes": ["Sites are numbered by element in the order of the structure's list, and are given only where an element's atoms differ by 0.05 e or more.", "A Bader charge is not an oxidation state: in a salt it's usually smaller, and in an alloy it also counts how the atoms share the space.", "Our own script averages the atoms' charges, and gives any maximum of the density on a bond between two like atoms of a non-metal or metalloid to those atoms.", "Electrons between the atoms, as in an electride, count as an atom's unless the density has a maximum there.", "The remaining notes are on the crystal's structure and ground state.", "r²SCAN can give a metal moments that are too large, or that the real one lacks, and can choose the wrong order.", "r²SCAN's large moments on Mn made several metals' volumes over 5% too large in our tests."], "caution": "The crystal's structure or ground state is in some doubt; see the notes after the results.", "structure": {"cell": {"a": 2.913, "c": 17.974}, "sites": [["Zn", "2b", 0, 0, 0.25], ["Mn", "2a", 0, 0, 0], ["Mn", "4f", "1/3", "2/3", 0.1314], ["N", "4f", "1/3", "2/3", 0.5679]], "relaxed_in": "r²SCAN", "starting_structure": "a calculated one from the Open Quantum Materials Database"}, "values": {"mean_charges_e": {"Zn": -0.29, "Mn": 1.13, "N": -1.55}, "charges_of_unlike_sites_e": {"Mn1": 1.5, "Mn2": 0.94}, "mean_basin_volumes_Å3": {"Zn": 16.4, "Mn": 9.8, "N": 10.2}}, "ground_state": {"method": "r²SCAN", "program": "our DFT code", "energy_above_hull_meV_per_atom": 38, "magnetic_order": "antiferromagnetic"}, "notes_on_the_results": {"notes": ["The remaining notes are on the crystal's structure and ground state.", "In its magnetic order, a distortion strains the crystal by up to 1.5% and shifts atoms by up to 0.08 Å, which is averaged out in the structure that is given."]}, "run_times": {"this_property": ["Our DFT code, r²SCAN single point with Bader charges (24 atoms, 336 k-points, spin-polarised): 50 s on 16 vCPUs (AMD EPYC)."]}}